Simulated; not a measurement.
{"formula": "Sc5TaN6", "space_group": "C2/m", "property": "relaxed structure and formation energy", "method": {"name": "r²SCAN", "program": "dft", "known_error": "On compounds other than oxides and halides in our tests, it missed measured formation enthalpies by 0.06 eV per atom and volumes by 1.6% on average."}, "notes": ["A learned potential took the relaxation's first steps, and DFT finished it. No distortion of lower symmetry was looked for, except any that an order of spins or orbitals brings, so the crystal may be unstable against one.", "The values with spin–orbit coupling rest on a further run, with no atom moved. All the others leave it out.", "The hull is built from a list of measured and predicted phases of these elements, in the same method. Most of those were relaxed by a learned potential and then loosely by DFT, which in a few left the potential's cell as it was.", "In our tests the cohesive energies of 22 transition metals missed by 0.4 eV per atom on average, and a compound carries its elements' errors in proportion.", "The states at the Fermi level are averaged over about 0.1 eV.", "A label such as Sc1 counts that element's sites, in the structure's order.", "The formation energy is relative to hcp Sc (ferromagnetic in r²SCAN, unlike the real metal; the moments lower it by about 40 meV per atom), bcc Ta and N₂ molecules.", "Our list of phases has no other structure of this formula, so none was compared."], "values": {"formation_energy_eV_per_atom": -2.078, "energy_above_hull_meV_per_atom": 0, "cohesive_energy_eV_per_atom": 6.81, "band_gap_eV": 0.0, "states_at_fermi_level_per_eV_per_atom": 0.19, "unenhanced_sommerfeld_coefficient_mJ_per_K2_per_mol_of_atoms": 0.46, "density_g_per_cm3": 6.1, "volume_Å3_per_atom": 11.11, "magnetic_order": "none", "formation_energy_with_spin_orbit_eV_per_atom": -2.076, "band_gap_with_spin_orbit_eV": 0.0, "states_at_fermi_level_with_spin_orbit_per_eV_per_atom": 0.19, "dimensions_of_bonding": 3, "is_polar": false, "nearest_neighbours_Å": {"Ta–N": 2.17, "Sc–N": 2.23}, "neighbours": {"Sc1": "6 N (4 at 2.23 and 2 at 2.30 Å), 10 Sc (2 at 3.14, 4 at 3.15 and 4 at 3.16 Å) and 2 Ta at 3.16 Å [ScN₆ octahedron, angles 87 to 93°]", "Sc2": "6 N (2 at 2.23, 2 at 2.24 and 2 at 2.29 Å), 10 Sc at 3.14 to 3.18 Å and 2 Ta at 3.16 Å [ScN₆ octahedron]", "Sc3": "6 N (2 at 2.23 and 4 at 2.24 Å), 9 Sc (5 at 3.15 and 4 at 3.16 Å) and 3 Ta at 3.16 Å [ScN₆ octahedron]", "Ta": "6 N at 2.17 Å and 12 Sc at 3.16 Å [TaN₆ octahedron]", "N1": "1 Ta at 2.17 Å and 5 Sc (4 at 2.24 and 1 at 2.30 Å)", "N2": "1 Ta at 2.17 Å and 5 Sc (3 at 2.23, 1 at 2.24 and 1 at 2.29 Å)"}, "lowest_mixture_of_other_formulas": [{"formula": "ScN", "space_group": "Fm-3m", "share_of_atoms": 0.667, "formation_energy_eV_per_atom": -2.18, "structure_is_from": "the Materials Project"}, {"formula": "ScTaN2", "space_group": "P6_3/mmc", "share_of_atoms": 0.333, "formation_energy_eV_per_atom": -1.867, "structure_is_from": "the Materials Project"}], "energy_above_that_mixture_meV_per_atom": -2}, "structure": {"cell": {"a": 5.466, "b": 9.467, "c": 5.465, "beta": 109.48}, "sites": [["Sc", "2a", 0, 0, 0], ["Sc", "4g", 0, 0.3321, 0], ["Sc", "4h", 0, 0.1665, 0.5], ["Ta", "2d", 0, 0.5, 0.5], ["N", "4i", 0.2584, 0, 0.744], ["N", "8j", 0.2429, 0.3384, 0.7435]], "relaxed_in": "r²SCAN", "before_relaxation": {"source": "a calculated one from the Alexandria database", "space_group": "C2/m", "cell": {"a": 5.494, "b": 9.508, "c": 5.488, "beta": 109.49}, "sites": [["Sc", "2a", 0, 0, 0], ["Sc", "4g", 0, 0.332, 0], ["Sc", "4h", 0, 0.1666, 0.5], ["Ta", "2d", 0, 0.5, 0.5], ["N", "4i", 0.2578, 0, 0.744], ["N", "8j", 0.2433, 0.3381, 0.7437]]}}, "notes_on_the_results": {"notes": ["The relaxed crystal is itself among the listed phases, one from Alexandria.", "No lower state came from starting with parallel spins."]}, "run_times": {"relaxation_and_ground_state": ["The learned potential PET-MAD, first guess at the structure, which DFT may not use (12 atoms): 13 s on 4 vCPUs (AMD EPYC).", "r²SCAN single point, 2 runs (12 atoms): 9 s (294 k-points, light settings) and 14 s (80 k-points, spin-polarised) on 4 vCPUs (AMD EPYC).", "r²SCAN single point, 3 runs (12 atoms): from 7 s to 13 s (both of those: 294 k-points, spin-polarised, light settings) on 16 vCPUs (AMD EPYC), summing to 28 s.", "r²SCAN relaxation (12 atoms, 288 k-points, 5 steps): 23 s on 16 vCPUs (AMD EPYC).", "r²SCAN single point with band energies (12 atoms, 7×7×7 k-mesh, bands at 476 k-points): 12 s on 16 vCPUs (AMD EPYC).", "r²SCAN single point with density of states (12 atoms, 135 k-points, 1,080-point k-mesh for the density of states): 8 s on 16 vCPUs (AMD EPYC).", "r²SCAN+SOC single point with density of states (12 atoms, 135 k-points, 1,080-point k-mesh for the density of states): 68 s on 16 vCPUs (AMD EPYC).", "Together these used 39 vCPU-minutes."]}}